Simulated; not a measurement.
{"subject": "Diffusion of one Ta adatom on Mo(110) under 3% of biaxial tension", "series": ["Adatoms on Mo(110) under 3% of biaxial tension, in which the adatom changes", "Ta adatoms on Mo(110), under strain, in which the biaxial strain changes"], "substrate": "The cell has Mo₆₄ and one adatom, in 11.22 × 11.22 Å at 109°, and is 22.2 Å high. It was cut from the bcc crystal (a = 3.143 Å in r²SCAN+rVV10), with close-packed rows along x, and its lowest 32 atoms are held. The clean slab was relaxed in each semilocal method, also from one random shake, which found nothing lower by over 0.02 eV. No other reconstruction was tried, whatever the real face does.", "method": {"r²SCAN+rVV10": "Plane-wave PAW in the DFT code, with a cutoff of 450 eV (the middle of a smooth one), 3 × 3 k-points centred on Γ, Gaussian smearing of 0.15 eV extrapolated to zero, and a dipole correction. Sites and saddles were run without spin, unless a test of each found a lower magnetic state. Each site and saddle is converged to 0.03 eV/Å on DFT's own forces, and each saddle's DFT curvature along its path is negative or nearly zero, unless a doubt says otherwise. Forces had an SCF tolerance of 1e-6 eV an atom, which is looser than the default. Each energy had the default, and the program's search for lower electronic states.", "PBEsol": "Converged in the same way at its own lattice constant (-0.4%), with a cutoff of 420 eV. Its points began at r²SCAN+rVV10's, and it had no search of its own for other sites or paths.", "RPBE": "Converged in the same way at its own lattice constant (+1.0%), with a cutoff of 420 eV. Its points began at r²SCAN+rVV10's, and it had no search of its own for other sites or paths.", "search": "The learned potential PET-MAD-S v1.6.0 and then PET-OMat-S v1.0.0, corrected to this case's 10 r²SCAN+rVV10 points, proposed the structures. From 6 unlike places it found 1 site and traced 2 paths between sites, and 1 exchange with one surface atom, of which DFT followed the lowest if it came within about 0.6 eV of the hops. Every energy here is DFT's, but which sites a saddle joins, and the stability of each point in other directions, rest on that corrected potential. An exchange that DFT didn't follow can still end far below the adatom's lowest site.", "left_out": "The energies have no zero-point or thermal part, and no spin–orbit coupling. The cell is neutral, and the surface has no defects but those named."}, "known_errors": ["No measurement on a strained, capped, alloyed or partly covered metal was compared. Against 87 measured barriers on flat faces, mostly of metals, r²SCAN+rVV10's median error is 26% (0.08 eV), more often too high than too low, which misses our mark of 20%. Between cases that share an adatom or a substrate and differ by over 0.1 eV, it has the right order in 169 of 186 pairs, with a mean error of 47% of the mean difference. The measurements have errors too, and those of different laboratories sometimes differ severalfold. On the 67 that all three have, the median errors are 25% in r²SCAN+rVV10, 26% in PBEsol and 19% in RPBE.", "Against 26 measured adsorption energies of metal atoms, nearly all on metals, r²SCAN+rVV10's median error is 26% (0.53 eV; always guessing the measured median gives 15%), and it binds too strongly in 21. That misses our mark of 10%.", "A harder search from other starts, begun on another potential, was made for 24 random cases of this sort. It changed none of 31 barriers by over 0.03 eV, and 2 more had a value in only one of the searches. Rearranged structures are only met by chance, and it met one over 0.1 eV below the usual search's lowest in 1 of those cases. In one its lowest site was 1.6 eV (20%) higher.", "In 15 random cases on flat metals, two more layers with a finer k-mesh and more vacuum changed barriers by a mean of 0.01 eV (2% of their mean size) and at most 0.03 eV, and adsorption energies by a mean of 0.04 eV (1% or less of their mean size) and at most 0.14 eV. In 1 case the larger cell gave no barrier. In one more the two cells' lowest sites were unlike structures, 2.8 eV apart.", "In 11 random cases on flat metals, a wider cell changed barriers by a mean of 0.01 eV (3% of their mean size) and at most 0.07 eV, and adsorption energies by a mean of 0.04 eV (1% of their mean size) and at most 0.11 eV. In one more the two cells' lowest sites were unlike structures, 1.1 eV apart."], "meanings": "An adsorption energy is from the clean slab and the free atom, and is negative where the atom binds. A barrier for hopping is the highest saddle on the lowest route that was found from the adatom's lowest site to a copy of it, less that site's energy. A structure counts as rearranged, and not as a site, if an atom of the slab has left its place, or if the adatom lies over 2 Å below where it would touch the slab from above (by covalent radii).", "energies_eV": {"barrier for hopping, in the easiest direction": {"r²SCAN+rVV10": 0.577, "PBEsol": 0.583, "RPBE": 0.544}, "adsorption energy": {"r²SCAN+rVV10": -7.173, "PBEsol": -7.81, "RPBE": -6.494}}, "agreement_between_methods": ["The barrier for hopping spans 0.039 eV among these 3 methods, or 7% of their mean size.", "The adsorption energy spans 1.316 eV among these 3 methods, or 18% of their mean size.", "They agree on the sign of each energy that more than one of them gives."], "rates_per_second": {"about": "At 25, 100, 250 and 400 °C, for crossing one copy of that saddle from the site that its barrier counts from, by transition-state theory with no tunnelling or recrossing. Every method takes r²SCAN+rVV10's prefactors, which treat the adatom alone, on a held slab, as a quantum harmonic oscillator. The prefactors haven't been checked against measurements, and an error of 0.1 eV in a barrier changes a rate 49-fold at 25 °C and 5.6-fold at 400 °C.", "hopping, in the easiest direction": {"prefactor": "1.4e12, 1.4e12, 1.4e12, 1.4e12 (from vibrations of 1.3, 3.0 and 5.0 THz at the site, and 2.8 and 5.1 THz across the saddle)", "r²SCAN+rVV10": "2.4e2, 2.2e4, 3.8e6, 6.5e7", "PBEsol": "1.9e2, 1.8e4, 3.3e6, 5.9e7", "RPBE": "8.7e2, 6.1e4, 7.8e6, 1.1e8", "fastest_over_slowest": "4.6, 3.4, 2.4, 2"}}, "routes_in_r²SCAN+rVV10": {"barrier for hopping, in the easiest direction": "Routes of this height span the whole plane. On the corrected potential one of them has 1 move, of 2.8 Å, and advances by (0.9, -2.6) Å."}, "sites_and_saddles_in_r²SCAN+rVV10": {"lowest site": {"place": "a long bridge (the lattice's own site)", "nearest_neighbours_A": "2 Mo at 2.47, 2 Mo at 2.82", "height_over_the_clean_slab's_outermost_atom_A": 1.82, "most_displaced_atom_of_the_slab": "Mo, by 0.11 Å", "adatom's_Bader_charge_e": 0.21, "adatom's_Hirshfeld_moment_muB": 0.0, "change_in_the_work_function_eV": -0.44, "atoms_around_the_adatom_A": "Ta 0.00 0.00 0.00; Mo -0.96 -1.35 -1.84; Mo 0.96 1.35 -1.84; Mo -1.83 1.29 -1.72; Mo 1.83 -1.29 -1.72; Mo 0.00 0.00 -3.94"}, "saddle of the hop": {"energy_over_the_lowest_site_eV": 0.577, "place": "a short bridge", "nearest_neighbours_A": "1 Mo at 2.41, 1 Mo at 2.42", "height_over_the_clean_slab's_outermost_atom_A": 1.87, "most_displaced_atom_of_the_slab": "Mo, by 0.13 Å", "adatom's_Bader_charge_e": 0.24, "adatom's_Hirshfeld_moment_muB": 0.0, "change_in_the_work_function_eV": -0.41, "adatom's_rough_share_of_the_motion_along_the_path": 0.96, "atoms_around_the_adatom_A": "Ta 0.00 0.00 0.00; Mo -1.49 -0.05 -1.90; Mo 1.50 0.05 -1.89; Mo 0.43 2.55 -1.79; Mo -0.42 -2.56 -1.79; Mo -2.33 2.63 -1.83; Mo 2.34 -2.63 -1.83; Mo -0.43 1.35 -3.94; Mo 0.44 -1.35 -3.94"}}, "clean_surface": {"work_function_eV": {"r²SCAN+rVV10": 4.62, "PBEsol": 4.6, "RPBE": 4.31}, "top_layer's_d_band_centre_from_the_Fermi_level_eV": {"r²SCAN+rVV10": {"Mo": -0.19}}}, "free_atom": {"moment_muB": {"r²SCAN+rVV10": 3.0, "PBEsol": 3.0, "RPBE": 3.0}}, "run_times": ["r²SCAN+rVV10 relaxation of a bulk metal in the DFT code (1 atoms): 9 s on 8 vCPUs (AMD EPYC).", "r²SCAN+rVV10 relaxation of a clean slab (64 atoms): 474 s on 16 vCPUs (AMD EPYC).", "search for sites and paths on the learned potential PET-MAD-S v1.6.0 (65 atoms): 253 s on 8 vCPUs (AMD EPYC).", "r²SCAN+rVV10 single points that steer the search in the DFT code, 3 runs (65 atoms): 45 to 427 s each on 16 vCPUs (AMD EPYC, Intel Xeon).", "search for sites and paths on the learned potential PET-OMat-S v1.0.0, corrected to the DFT points so far, 2 runs (65 atoms): 111 to 188 s each on 8 vCPUs (AMD EPYC).", "r²SCAN+rVV10 points that settle a minimum, and its search for lower states, in the DFT code (65 atoms): 569 s on 16 vCPUs (AMD EPYC).", "r²SCAN+rVV10 points that settle a saddle, and its search for lower states, in the DFT code (65 atoms): 1,763 s on 16 vCPUs (Intel Xeon).", "r²SCAN+rVV10 single point of a clean slab, with the search for lower states, in the DFT code (64 atoms): 495 s on 16 vCPUs (AMD EPYC).", "r²SCAN+rVV10 states of a free atom in the DFT code (1 atoms): 49 s on 8 vCPUs (AMD EPYC).", "r²SCAN+rVV10 single points for the adatom's vibrations in the DFT code, 2 runs (65 atoms): 205 to 324 s each on 16 vCPUs (AMD EPYC, AMD EPYC 9755).", "PBEsol relaxation of a bulk metal in the DFT code (1 atoms): 7 s on 8 vCPUs (AMD EPYC).", "PBEsol relaxation of a clean slab, 2 runs (64 atoms): 24 to 215 s each on 16 vCPUs (AMD EPYC).", "PBEsol single point of a clean slab, with the search for lower states, in the DFT code (64 atoms): 201 s on 16 vCPUs (AMD EPYC).", "PBEsol states of a free atom in the DFT code (1 atoms): 16 s on 8 vCPUs (AMD EPYC).", "PBEsol points that settle a minimum, and its search for lower states, in the DFT code (65 atoms): 278 s on 16 vCPUs (Intel Xeon).", "PBEsol points that settle a saddle, and its search for lower states, in the DFT code (65 atoms): 1,320 s on 16 vCPUs (Intel Xeon).", "RPBE relaxation of a bulk metal in the DFT code (1 atoms): 7 s on 8 vCPUs (AMD EPYC).", "RPBE relaxation of a clean slab, 2 runs (64 atoms): 21 to 358 s each on 16 vCPUs (AMD EPYC).", "RPBE single point of a clean slab, with the search for lower states, in the DFT code (64 atoms): 297 s on 16 vCPUs (AMD EPYC).", "RPBE states of a free atom in the DFT code (1 atoms): 17 s on 8 vCPUs (AMD EPYC).", "RPBE points that settle a minimum, and its search for lower states, in the DFT code (65 atoms): 259 s on 16 vCPUs (AMD EPYC).", "RPBE points that settle a saddle, and its search for lower states, in the DFT code (65 atoms): 502 s on 16 vCPUs (Intel Xeon)."]}